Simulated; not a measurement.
{"formula": "Rb2BeSe2", "space_group": "Ibam", "property": "effective masses", "method": {"name": "r²SCAN+rVV10 without spin–orbit coupling or phonons, as the bare bands' conductivity masses, averaged over each edge's carriers at 300 K", "program": "The DFT code and BoltzTraP2 26.3.1", "known_error": "In our tests against HSE06 with spin–orbit coupling, r²SCAN's mean masses were 8% off for the electrons of 12 semiconductors and 13% off for the holes of nine, which were mostly too light."}, "notes": ["A carrier's mass is the harmonic mean over directions.", "The distance to the next band is the least at one k-point, among the states within 0.1 eV of the edge.", "Coordinates of k are in the reciprocal axes of the conventional cell.", "The remaining notes are on the crystal's structure and ground state.", "The gap in r²SCAN+rVV10 is typically 20 to 30% too narrow, by our tests."], "caution": "The crystal's structure or ground state is in some doubt; see the notes after the results.", "structure": {"cell": {"a": 6.996, "b": 13.397, "c": 6.151}, "sites": [["Rb", "8j", 0.1671, 0.3536, 0], ["Be", "4a", 0, 0, 0.25], ["Se", "8j", 0.1672, 0.0933, 0]], "relaxed_in": "r²SCAN+rVV10", "starting_structure": "a calculated one, made by putting other elements into a structure from the Materials Project or the Crystallography Open Database and relaxing it with the learned potential PET-OMat"}, "values": {"electron_mass_mₑ": 0.28, "electron_masses_by_direction_mₑ": {"along a": 0.26, "along b": 0.27, "along c": 0.32}, "electron_density_of_states_mass_mₑ": 0.28, "effective_density_of_conduction_states_at_300_K_per_cm3": 3.7e+18, "conduction_bottom_at": "Γ", "distance_to_the_next_conduction_band_eV": 0.95, "hole_mass_mₑ": 1.6, "hole_masses_by_direction_mₑ": {"along c": 0.89, "along b": 2.0, "along a": 4.3}, "hole_density_of_states_mass_mₑ": 1.8, "effective_density_of_valence_states_at_300_K_per_cm3": 5.9e+19, "valence_top_at": "zone-boundary point k = (0, 1, 0)", "distance_to_the_next_valence_band_eV": 0.2}, "ground_state": {"method": "r²SCAN+rVV10", "program": "dft", "energy_above_hull_meV_per_atom": 0, "magnetic_order": "none"}, "notes_on_the_results": {"notes": ["The remaining notes are on the crystal's structure and ground state.", "Learned potentials relaxed some other structures of this formula and put them higher, and DFT didn't calculate them, so one may still be lower."]}, "run_times": {"this_property": ["r²SCAN+rVV10 single point with band energies (10 atoms, 32 k-points, bands at 40 k-points): 10 s on 4 vCPUs (AMD EPYC).", "r²SCAN+rVV10 single point with band energies, 5 runs (10 atoms, 32 k-points): from 6 s (bands at 89 k-points) to 13 s (bands at 320 k-points) on 16 vCPUs (AMD EPYC), summing to 42 s.", "BoltzTraP2, band interpolation and Boltzmann transport (10 atoms, 5 bands, 566 irreducible k-points): 16 s on 4 vCPUs (Intel Xeon).", "Together these used 13 vCPU-minutes."]}}